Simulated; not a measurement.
{"formula": "BaIn2P2", "space_group": "P2_1/m", "property": "a calculation that gave no result", "of": {"calculation": "a search for hops corrected by DFT", "settings": {"ion": "P", "by": "interstitial", "charge": 0, "directions": 1}}, "method": {"name": "a search for hops corrected by DFT, for the crystal as relaxed in r²SCAN+rVV10", "program": "UPET 0.3.1, and the DFT code"}, "caution": "The crystal's structure or ground state is in some doubt; see the notes after the results.", "structure": {"cell": {"a": 10.015, "b": 4.187, "c": 13.033, "beta": 95.31}, "sites": [["Ba", "2e", 0.0525, 0.25, 0.344], ["Ba", "2e", 0.66, 0.25, 0.9106], ["In", "2e", 0.0525, 0.25, 0.9041], ["In", "2e", 0.2724, 0.25, 0.7828], ["In", "2e", 0.4541, 0.25, 0.3365], ["In", "2e", 0.6872, 0.25, 0.467], ["P", "2e", 0.1079, 0.25, 0.1053], ["P", "2e", 0.1755, 0.25, 0.5888], ["P", "2e", 0.5773, 0.25, 0.1629], ["P", "2e", 0.7036, 0.25, 0.6669]], "relaxed_in": "r²SCAN+rVV10", "starting_structure": "a measured one from the Crystallography Open Database"}, "ground_state": {"method": "r²SCAN+rVV10", "program": "dft", "energy_above_hull_meV_per_atom": 0, "magnetic_order": "none"}, "notes_on_the_results": {"notes": ["No barrier is given for interstitial P in a neutral cell, since DFT didn't settle the saddle in 10 steps from the learned potential's structure. The search ran in the learned potential PET-MAD, in a supercell of 60 atoms that repeats every 10.0 Å, with the crystal's lattice held. The supercell is neutral, but its interstitial may pass charge to the crystal's bands, and a real one may be charged. As the potential relaxes it in this supercell, without DFT, the interstitial can rest in several forms. Form A is at (0.75, 0.17, 0.15), with 2 In at 2.49 to 2.76 Å, 1 more In at 3.04 Å, 2 Ba at 3.20 to 3.73 Å and 1 P at 2.17 Å. Form B, which is 0.03 eV higher, is at (0.68, 0.02, 0.10), with 1 In at 2.46 Å, 2 Ba at 2.98 to 3.30 Å and 1 P at 2.13 Å. Form C, which is 0.10 eV higher, is at (0.15, 0.18, 0.71), with 2 In at 2.44 to 2.79 Å, 2 Ba at 2.98 to 3.16 Å and 1 P at 2.13 Å. Form D, which is 0.16 eV higher, is at (0.21, 0.25, 0.99), with 1 In at 2.47 Å, 2 Ba at 2.95 Å and 1 P at 2.14 Å. In r²SCAN+rVV10, form B is the lowest, and form D is 0.03 eV higher, form A is 0.08 eV higher and form C is 0.14 eV higher. Energies are counted from the interstitial's lowest form, and the potential's values, in the same supercell, are in brackets. Those values, all of the potential's other figures below and the lengths of the hops come from structures that the potential relaxed and DFT didn't. The potential's figures are counted from its own lowest form, which it puts 0.03 eV below the one that is lowest in r²SCAN+rVV10. The interstitial's hops calculated in r²SCAN+rVV10 are one from form B to form A, in which 2 atoms move, but not in step, by 4.27 and 1.75 Å, with its saddle at 0.55 eV (0.65); one from form B to form B, of 4.27 Å, at 0.55 eV (0.65); one from form B to form B, in which 2 atoms move, but not in step, by 4.27 and 1.63 Å, at 0.55 eV (0.64); one from form B to form A, of 5.18 Å, at 0.56 eV (0.65); one from form B to form A, in which 2 atoms move, but not in step, by 5.24 and 1.63 Å, at 0.56 eV (0.64); another from form B to form B, in which 2 atoms move, but not in step, by 4.27 and 1.63 Å, at 0.56 eV (0.64); one from form B to form B, in which 2 atoms move, but not in step, by 5.12 and 1.63 Å, at 0.56 eV (0.63); one from form B to form B, of 4.75 Å, at 0.56 eV (0.65); one from form B to form A, in which 2 atoms move, but not in step, by 5.12 and 1.75 Å, at 0.56 eV (0.63); one from form D to form A, in which 2 atoms move together, by 3.73 and 1.94 Å, at 0.67 eV (0.68); one from form D to form D, in which 2 atoms move, but not in step, by 3.89 and 1.94 Å, at 0.70 eV (0.82); one from form D to form A, of 2.53 Å, at 0.72 eV (0.81); one from form B to form D, of 4.89 Å, at 3.94 eV (0.82). DFT's steps broke off before they had settled the saddle at 3.94 eV, so that energy is only the last step's, and is no result. The potential's own energies, on structures that it relaxed and DFT didn't, give 0.63 eV in this supercell. Taken as they stand, DFT's give a path along b at 0.55 eV. That figure comes from a run that broke down, so it is no result. The path also needs 1 other kind of hop, with a lower saddle, which only the potential calculated. As the potential relaxes it, form A has equivalent places 0.7 Å apart, which the search counts as one. No saddle was sought for the step between them, so if the path needs that step, the barrier may be higher. For such a defect a potential can be much farther from DFT than for a simple ion in a salt. In the supercell the potential has 0.63 eV for the saddle that limits its own easiest path, and on the same structures, with no atom moved, a second potential, PET-OMat, has 0.55 eV.", "The remaining notes are on the crystal's structure and ground state.", "Learned potentials relaxed some other structures of this formula and put them higher, and DFT didn't calculate them, so one may still be lower.", "At its size, the gap in r²SCAN+rVV10 is typically 20 to 40% too narrow, by our tests, and can be under half the real one."]}, "run_times": {"this_calculation": ["The learned potential PET-MAD, relaxations and nudged elastic bands for an interstitial's hops, then single points of the smaller cell in PET-OMat (61 atoms, at least 32 paths, minima and saddles relaxed again with 241 atoms): 3.4 h on 16 vCPUs (Intel Xeon).", "The learned potential PET-MAD, finite-difference Hessian to precondition DFT's steps, 17 runs (61 atoms): 29 to 50 s each on 4 vCPUs, summing to 11 min.", "r²SCAN+rVV10 single point, 50 runs (61 atoms, 4 k-points, spin-polarised): 22 to 46 s each on 16 vCPUs, summing to 26 min.", "Together these used 62 vCPU-hours."]}}